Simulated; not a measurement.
{"formula": "La3Pd5Si", "space_group": "Imma", "property": "surface energy and work function", "of": {"face": "(1 0 1)", "terminations": ["La, with La2Pd2 at 0.55 Å beneath it as cut", "Pd, with La at 0.71 Å beneath it as cut"]}, "method": {"name": "r²SCAN on a slab", "program": "dft", "known_error": "In our r²SCAN tests, work functions were 0.2 eV too low on average and up to 0.7 (37 faces of 16 crystals), and five elements' mean surface energies within 21% of measurement; compounds' are untested."}, "notes": ["The surface stress is rough: in our test on one face of a metal, it went from 0.8 to 1.9 N/m with the mesh and the thickness.", "The cut breaks 24.0 La–Pd (2.98 to 3.48 Å), 11.3 La–La (3.75 to 3.85 Å), 5.7 Pd–Pd (2.98 to 3.07 Å) and 1.4 Pd–Si (2.48 Å) bonds per nm², for the two new faces together.", "The slab's two sides differ, so its energy and stress are their means, and any pair of numbers is in the order of the terminations.", "The slab is bare and stoichiometric. A learned potential (PET-OMat) chose its cut and starting positions, from which r²SCAN relaxed it, with its middle held. A reconstruction may have been missed, and no other thickness was tried."], "values": {"mean_surface_energy_J_per_m2": 1.02, "work_function_eV": [2.55, 2.86], "mean_tensile_surface_stress_averaged_over_directions_N_per_m": 1.0, "outer_atoms_move_out_from_slab_middle_A": [{"La": -0.29}, {"Pd": -0.27}]}, "structure": {"cell": {"a": 7.476, "b": 13.204, "c": 7.683}, "sites": [["La", "4e", 0, 0.25, 0.6321], ["La", "8h", 0, 0.0489, 0.2693], ["Pd", "4c", 0.25, 0.25, 0.25], ["Pd", "16j", 0.1975, 0.1082, 0.9373], ["Si", "4e", 0, 0.25, 0.0378]], "relaxed_in": "r²SCAN", "starting_structure": "a calculated one from the Materials Project", "slab": {"atoms": 36, "thickness_A": 10.7, "surface_cell": {"a": 8.5, "b": 8.5, "gamma": 101.9}}}, "ground_state": {"method": "r²SCAN", "program": "dft", "energy_above_hull_meV_per_atom": 0, "magnetic_order": "none"}, "notes_on_the_results": {"notes": ["Another cut of this face gives 1.01 J/m²."]}, "run_times": {"this_property": ["The learned potential PET-OMat, first guess at the structure, which DFT may not use (18 atoms): 7 s on 4 vCPUs (Intel Xeon).", "The learned potential PET-OMat, screening and relaxations of candidate slabs, 3 runs (at most 112 atoms): from 75 s (1 face) to 10 min (13 faces) on 16 vCPUs (AMD EPYC), summing to 13 min.", "r²SCAN relaxation in a fixed cell, 7 runs (cell with vacuum): from 43 s (36 atoms, 25 k-points, 5 steps) to 3.4 min (72 atoms, 15 k-points, 6 steps) on 16 vCPUs (AMD EPYC), summing to 12 min.", "r²SCAN single point, 12 runs: from 46 s (18 atoms, 637 k-points) to 4.8 min (36 atoms, 320 k-points) on 16 vCPUs, summing to 25 min.", "Together these used 13 vCPU-hours.", "These runs were for 7 cuts of its faces together."]}}